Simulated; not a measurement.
{"film": "NiSi", "face": "NiSi(111)", "precursor": "Ni(CH2CHCH2)Cp", "co_reactants": ["Si2H6"], "abbreviations": {"CpH": "cyclopentadiene, C5H6", "Cp": "cyclopentadienyl, C5H5"}, "about": "A calculated cycle of thermal atomic layer deposition (ALD), in growth on one face of the film itself, so it says nothing of nucleation on another material. Its values are calculated, and use a measurement only where they say so. The precursor and the process may never have been tried, and volatility wasn't calculated. * marks an adsorbed species, (g) a gas and (s) a solid. Formulas show which atoms are joined, and no multiple bonds.", "caveat": "In rev-vdW-DF2's tests of this slab with Cl, CO and an adatom, a finer k-mesh than the energies' moved an energy of adsorption by up to 0.01 eV (0.8%), a wider cell (where the site was the same) by 0.009 eV (0.7%), and more held layers by 0.03 eV (2.3%), where the percentages are of those energies' mean size.", "series": ["Thermal ALD on NiSi(111) with Si2H6, in which the metal's precursor changes", "Thermal ALD on NiSi(111) from Ni(CH2CHCH2)Cp, in which the co-reactant changes", "Thermal ALD from Ni(CH2CHCH2)Cp and Si2H6, in which the film or its face changes"], "conditions": "Ni(CH2CHCH2)Cp at 10 Pa for 2 s, then Si2H6 at 100 Pa for 10 s, each followed by 5 s in vacuum.", "method": {"slab": "The slab was cut from the crystal at rev-vdW-DF2's lattice (a = 5.156, b = 3.364, c = 5.600 Å), and is 8.2 Å thick, with its lowest 57% of atoms held and Ni and Si outermost. In rev-vdW-DF2 it had the lowest surface energy, by only 1 to 3%, of 39 endings of 9 low-index faces that aren't polar, each in its smallest cell, at chemical potentials midway between those of the film's equilibria with its two neighbouring solids.", "dft": "Plane-wave PAW DFT in our DFT code. Each adsorbed fragment and each step was calculated alone on a slab about 11 to 14 Å wide. Learned potentials proposed poses and paths, and rev-vdW-DF2 gave the structures and the adsorbates' harmonic vibrations. r²SCAN+rVV10, optB88-vdW and RPBE are single points on those. optB88-vdW is close kin to rev-vdW-DF2, so their agreement shows little. RPBE has no dispersion, and can leave a molecule unbound on those structures, which acts as a false barrier to its landing, so its kinetics means little for bulky precursors.", "network": "The steps were listed by rule: the loss of each ligand, the scissions of small fragments, chosen transfers of H and of ligands, and the ways to volatile products. A step outside that list may be faster. A metal complex or silane that any of our cycles doses is taken only in the pose in which it lands, even where a step makes it on the face. Some have a form that is lower by 0.2 to about 2 eV, so such a step can be far too slow. A larger ligand breaks down only by the one or two routes that a rough search with the learned potential PET-MAD found easiest, and takes H in one order. That choice matters: for one Ru precursor, adding other cycles' carbon fragments cut the growth 7 to 600 times, and the precursor's own deposition thousands of times.", "rates": "Harmonic transition-state theory, on the adsorbates' own modes less a saddle's lowest, with those under 50 cm⁻¹ raised to that, and ideal gases with their full entropy. There's no tunnelling, and equivalent paths count once. Diffusion and a molecule's landing in its adsorbed state are assumed to have no barrier. An atom joins or leaves a solid, with no barrier, as a bare adatom. On a flat face a lone one usually lies well above the solid, so the last ligand may leave more easily at a real step or island. A metal atom can also do so with one of the face's O, as at a kink, and in a further run with one halogen. Either can give etching, which may or may not be real. Where DFT's layers of a compound film's own elements, or of Al or Zn, gather into islands, atoms also pass straight between those and the solids, which can speed etching as well as growth, though a step's values are a lone adatom's. Other atoms first have to leave theirs.", "simulation": "Our own mean-field rate equations, with 15 sites a nm² and nothing fitted to measurements, ran from the clean face for up to 100 cycles. Residues can go on building up for thousands, so even a growth that isn't marked as still changing may later fall, or stop. By-products never return, one with a metal, Si or B but no C or H leaves no faster than its vapour pressure in that functional allows (where it isn't also a reactant, and the calculated solids and 100 Pa of O2 can make it up; RPBE's is often many powers of ten above the others', and can give false etching), and the face keeps its structure. In a cycle, residues stay on top and block the face, and a solid that their chemical potentials favour is only noted. The precursor was also run by itself, on the steps that all its cycles on this face share, and once more with its metal's carbides, nitrides, oxides and phosphides free to grow and one atomic layer of the film within reach. Any carbon of its own can also become graphite, with no barrier, in a third such run, and in no other. In those three its own O, and its N except on a nitride, are crowded as its other fragments are. No other solid has a surface of its own, so the model can miss the growth of an oxide that ends a real window. The cycles ended sooner only where they repeated exactly, or were very slow to integrate. Any others are marked as still changing if their deposit varied by over 5% plus 0.005 atoms a nm² in the last 30, unless they swing. A swing's mean can depend on the time steps. The metal and each calculated compound of the film's two elements can grow, with no barrier to nucleation or to mixing, though a bare metal atom reaches a compound only through its pure solid, and one atomic layer of the earlier film can react in each cycle, or in the whole of a reactant's run by itself. Many windows rest on that depth. Si or B that nothing takes up stays adsorbed, so its dose limits itself by assumption. Bare foreign adatoms that are under 1e-20 a site name no solid, unless the face also holds islands of them, or bare carbon chains.", "crowding": "A fragment's binding weakens as in DFT's layers of it, or of one with the same two or more atoms other than H, and steeply beyond the densest, which a small cell can make too sharp for a large ligand. Any other, and NH3, is raised by the layer's spreading pressure times its van der Waals footprint, and if it's volatile by at most its binding. Any attraction in DFT's layers is left out, unless single atoms gather into islands. A gas with a calculated vapour pressure counts as volatile above 1e-4 Pa, a sharp switch that can itself start or stop the growth. Only this cycle's own layers lend their curves, so another cycle on this face may crowd the same fragment differently. A molecule that may lie on top of the layer takes almost no room, so one that evaporates slowly can pile up past a layer. A metal complex's saddle is raised as its reactants are, and any other by the mean of its two sides. There are no hydrogen bonds between unlike species, so NH3 and H2O are hindered too much. In 5678 of our rev-vdW-DF2 calculations of a fragment or a saddle in a layer of another, made after this rule was chosen, the mean rise was 0.52 eV, and 0.80 eV by this rule, whose mean error was 0.50 eV (77% of the rises' mean size). 40% of those layers were of O, CO, Cl or F, and 75% on pure metals. A full layer can jam, since a step's products need their whole size in it, which can give a false lack of growth. Growth can be very sensitive to those sizes: making one residue 7% smaller cut one cycle's a hundredfold, and giving fragments that differ only in H their own sizes, in place of one, moved some onsets by over 200 K, in several functionals alike. The model also assumes that H crowds only H, that bare metal atoms crowd only each other, that a co-reactant's own O, N, halogen, Si, B, Al or Zn species crowd only each other (but for O beside a halide or oxide precursor), and that all the rest crowd each other. In DFT's layers those groups do crowd each other. The assumption stands in for a real layer's defects and for reactions on top of it, so the groups' amounts can add up to more than a real face holds. One further run has a single group. Where a layer was calculated in two cells, and its lone fragment binds more strongly in the wider one than in the narrower, that gain is left out, as is any smaller repulsion."}, "checks_against_measurements": ["This model missed our pass mark against published processes (70% of each outcome right, and temperatures within 50 K, better than guessing their median and 75% in order). So did an earlier version, whose cases guided its changes. It ran at its own doses, on flat faces, and is fitted to no case, but wasn't built blind to any. Growth counted, self-limited or not, at any temperature that the paper tried, unless one foreign solid stayed favoured. The figures are rev-vdW-DF2's. Its new cases are too few for a pass. Of 6 processes that grew the metal, it grew it in 3, but all of those are just old cases with one more dose. In 6 that grew an oxide or a nitride, it grew no metal, but nothing else either. For 7 precursors, its temperatures of decomposition were a mean 219 K from the published ones (42% of the absolute temperature; +162 K with its sign), or 120 K (23%; +40 K) if their carbon can become graphite, against 85 K for guessing their median. Many of the published ones are only upper bounds, and one is disputed. On the old cases, which are no test of the changes, it grew the metal in 19 of the 24 that did (RPBE in 4, and rev-vdW-DF2 in 2 if every adsorbate crowds every other), and wrongly in 3 of the 11 that didn't. It was off by 78 K (16%; +58 K) in 18 lowest reported temperatures of growth, against 47 K for guessing, and by 267 K (50%; +255 K) in 8 of decomposition, or 126 K (24%; +37 K) with graphite, against 86 K. Temperatures outside 50 to 650 °C count as those ends, and without graphite 9 of the 15 precursors didn't decompose below 650 °C. Most of the processes that grew the metal burn the ligands of Ru, Rh or Ir, and none confirms the model's growth from a chloride, or of a silicide or an aluminide.", "Against the tabulated enthalpies of 26 whole reactions of 12 precursors (halides, carbonyls and RuO₄), for each molecule of precursor, the mean absolute error was 1.57 eV (47% of the mean size) in rev-vdW-DF2, 1.59 (47%) in r²SCAN+rVV10, 1.94 (57%) in optB88-vdW and 1.76 (52%) in RPBE. Every one was too far uphill in every method, so the methods' spread doesn't show this error. VASP repeated three of them in all but RPBE, and was a further 0.05 to 0.36 eV uphill (2% to 13% of the error). In rev-vdW-DF2, 93 differences between them of over 0.3 eV (5.1 on average) were 15% off, and 95% had the right sign. So rev-vdW-DF2 missed our pass mark (0.5 eV and 15%). For 3 that burn two precursors' ligands, the mean absolute error was 5.53 eV (8.9% of the mean size) in rev-vdW-DF2, 4.46 (7.1%) in r²SCAN+rVV10, 5.67 (9.1%) in optB88-vdW and 4.88 (7.8%) in RPBE. So rev-vdW-DF2 missed our pass mark (the same).", "Against 15 barriers of small molecules on Ru, Rh, Ir and NiAl, derived from measurements (three are those of functionals that match molecular beams, one of them RPBE), the mean absolute error was 0.41 eV (46% of the mean size) in rev-vdW-DF2, 0.50 (55%) in r²SCAN+rVV10, 0.35 (39%) in optB88-vdW and 0.16 (18%) in RPBE. On average rev-vdW-DF2 put the 7 from the gas 0.56 eV (77%) too low, the 5 splittings on the surface 0.29 eV (31%) too low and the 3 recombinations 0.28 eV (22%) too high. In rev-vdW-DF2, 29 differences between them of over 0.2 eV (0.87 on average) were 58% off, and 86% had the right sign. So rev-vdW-DF2 missed our pass mark (0.2 eV and 25%, with differences under 50% off and 85% right in sign). RPBE met it. Trends between faces are barely tested. No measured case had a halogen, a precursor or a large ligand, or was on Mo or a silicide.", "Against 9 binding energies of H, O and small molecules on Ru, Rh and Ir, derived from measurements, the mean absolute error was 0.33 eV (29% of the mean size) in rev-vdW-DF2, 0.49 (43%) in r²SCAN+rVV10, 0.33 (29%) in optB88-vdW and 0.29 (25%) in RPBE. In rev-vdW-DF2, all of them were too strong. RPBE's error is mostly that of NH₃ and two alkanes, which it binds too weakly or not at all. In rev-vdW-DF2, 7 differences between them of over 0.2 eV (0.61 on average) were 25% off, and 100% had the right sign. So rev-vdW-DF2 missed our pass mark (0.2 eV and 25%, with differences under 50% off and 85% right in sign). Trends between faces are barely tested. No measured case had a halogen, a precursor or a large ligand, or was on Mo or a compound."], "this_network": {"fragments": 57, "steps": {"with a saddle": 79, "with no saddle on their lowest proposed path": 2, "with an estimated top": 2}, "layers": 13}, "how_steps_are_given": "Each functional's list is the reaction energy and the barrier (electronic, in eV), and log10 of the rate constant per second at 200, 300 and 400 °C. All are for the bare face, and count from reactants that lie apart, so crowding changes them. A rate is the constant times each reactant's coverage, and a landing's is for one site at its dose's pressure. The bonds and the prefactor are rev-vdW-DF2's, and the prefactor goes with the electronic barrier at 300 °C. The lists of fastest steps rank only scissions, chosen transfers and desorption, and not additions or most other reverse steps, which may be faster.", "cycle": {"simulation": "rev-vdW-DF2's at 400 °C", "outcome": "no growth of NiSi, with solid SiC favoured", "route": "A closed route for one unit of film, which doesn't run at any useful rate. It's pieced together from the commonest steps in any of that simulation's cycles, with a preference for taking up a co-reactant and for ordinary by-products. It builds more of a large ligand than it takes up, by running that ligand's breakdown backwards. That is unlikely to be real, as the listed steps can make few other large molecules.", "net": {"reaction": "Ni(CH2CHCH2)Cp(g) + 1/2 Si2H6(g) → NiSi(s) + 8/5 CpH(g) + 17/10 H2(g)", "electronic energy, and free energy at 200, 300 and 400 °C with each gas at 1 bar, in eV": {"rev-vdW-DF2": [-1.47, -2.55, -2.75, -2.94], "r²SCAN+rVV10": [-1.3, -2.37, -2.57, -2.77], "optB88-vdW": [-1.34, -2.42, -2.61, -2.81], "RPBE": [-1.23, -2.3, -2.5, -2.69]}, "agreement": "The functionals agree on the sign at 300 °C, where they differ by up to 0.25 eV, or 10% of its mean size.", "by_other_methods": {"about": "Enthalpy at 298 K, partly from measurement. The gases and the solid's free atoms are in each method, in Gaussians, with rev-vdW-DF2's vibrations. The atoms condense by their elements' measured enthalpies of sublimation (CRC Handbook, 2000), and a compound forms from its elements in rev-vdW-DF2. It has no spin–orbit coupling, whose lowering of a heavy atom would put deposition further downhill. No rate or simulation uses it. Against the tabulated enthalpies of 12 reductions of gaseous halides and oxides by H₂, the mean absolute error was 0.46 eV (20% of the mean size) in ωB97M-V, 0.55 (23%) in ωB97M(2) and 0.35 (15%) in CCSD(T). So ωB97M-V missed our pass mark (0.5 eV and 15%). On the 26 reactions by which the slabs' methods were checked, the mean absolute error was 0.72 eV (21% of the mean size) in ωB97M-V, 0.85 (25%) in ωB97M(2) and 0.32 (9.4%) in CCSD(T). On the 3 that burn ligands, the mean absolute error was 1.68 eV (2.7% of the mean size) in ωB97M-V, 1.68 (2.7%) in ωB97M(2) and 0.32 (2.1%) in CCSD(T) (on the 1 that gave a value). No scored case had Rh or Ir. The double hybrid ωB97M(2) can break down on Ni and Co complexes: it gives 4.0 eV for Ni(CO)4 → Ni + 4 CO, over twice CCSD(T)'s 1.9. No scored case had Co.", "enthalpy_at_25_°C_eV": {"CCSD(T)": -1.22, "ωB97M-V": -2.16, "ωB97M(2)": -0.2}}}, "doses": [{"dose": "Ni(CH2CHCH2)Cp", "sum": "Ni(CH2CHCH2)Cp(g) + Si* → NiSi(s) + 8/5 CpH(g) + 1/5 H2(g)", "steps": [{"step": "Ni(CH2CHCH2)Cp(g) → Ni(CH2CHCH2)(Cp)*", "rev-vdW-DF2": [-1.93, 0.0, 3.8, 3.8, 3.7], "r²SCAN+rVV10": [-2.15, 0.0, 3.8, 3.8, 3.7], "optB88-vdW": [-2.04, 0.0, 3.8, 3.8, 3.7], "RPBE": [-0.57, 0.0, 3.7, 2.8, 2.3]}, {"step": "Ni(CH2CHCH2)(Cp)* → Ni(Cp)* + CH2CHCH2*", "rev-vdW-DF2": [-2.65, 0.48, 8.7, 9.6, 10.2], "r²SCAN+rVV10": [-2.92, 0.49, 8.6, 9.5, 10.2], "optB88-vdW": [-2.53, 0.48, 8.7, 9.6, 10.2], "RPBE": [-2.44, 0.43, 9.2, 10.0, 10.6], "bonds_at_the_saddle": "Ni–C 2.86 Å", "log10_prefactor": 13.9}, {"step": "Ni(Cp)* → Ni* + (Cp)*", "rev-vdW-DF2": [-0.29, 1.06, 1.6, 3.6, 4.9], "r²SCAN+rVV10": [-0.38, 1.1, 1.3, 3.3, 4.7], "optB88-vdW": [-0.23, 1.04, 1.9, 3.8, 5.2], "RPBE": [-0.02, 1.24, -0.3, 2.0, 3.6], "bonds_at_the_saddle": "Ni–C 2.95 Å", "log10_prefactor": 12.9}, {"step": "CH2CHCH2* → CH2CHCH* + H*", "rev-vdW-DF2": [0.37, 1.31, 1.2, 3.3, 4.8], "r²SCAN+rVV10": [0.28, 1.34, 0.8, 3.0, 4.6], "optB88-vdW": [0.37, 1.38, 0.4, 2.6, 4.2], "RPBE": [0.34, 1.39, 0.3, 2.6, 4.2], "bonds_at_the_saddle": "C–H 1.76 Å", "log10_prefactor": 14.8}, {"step": "CH2CHCH* → CHCHCH* + H*", "rev-vdW-DF2": [-0.31, 0.84, 5.8, 7.1, 8.0], "r²SCAN+rVV10": [-0.37, 0.89, 5.2, 6.6, 7.6], "optB88-vdW": [-0.37, 0.87, 5.4, 6.8, 7.7], "RPBE": [-0.31, 0.9, 5.1, 6.5, 7.5], "bonds_at_the_saddle": "C–H 1.58 Å", "log10_prefactor": 14.4}, {"step": "CHCHCH* → C2H2* + CH*", "times": "2/5", "rev-vdW-DF2": [0.18, 1.6, -3.5, -0.6, 1.4], "r²SCAN+rVV10": [0.06, 1.6, -3.4, -0.6, 1.4], "optB88-vdW": [0.27, 1.67, -4.2, -1.2, 0.9], "RPBE": [0.25, 1.78, -5.3, -2.2, 0.1], "bonds_at_the_saddle": "C–C 2.24 Å", "log10_prefactor": 13.5}, {"step": "2 CH* → C2H2*", "times": "1/5", "rev-vdW-DF2": [-0.19, 1.48, -3.1, -0.3, 1.6], "r²SCAN+rVV10": [-0.15, 1.59, -4.2, -1.2, 0.9], "optB88-vdW": [-0.2, 1.5, -3.3, -0.5, 1.5], "RPBE": [-0.3, 1.45, -2.7, 0.0, 1.9], "bonds_at_the_saddle": "C–C 2.11 Å", "log10_prefactor": 12.7}, {"step": "CHCHCH* + C2H2* → CHCHCHCHCH*", "times": "3/5", "rev-vdW-DF2": [0.59, 1.48, -2.8, -0.1, 1.8], "r²SCAN+rVV10": [0.75, 1.67, -4.8, -1.7, 0.4], "optB88-vdW": [0.62, 1.49, -2.9, -0.2, 1.8], "RPBE": [0.76, 1.67, -4.8, -1.7, 0.4], "bonds_at_the_saddle": "C–C 2.11 Å", "log10_prefactor": 12.9}, {"step": "CHCHCHCHCH* → (Cp)*", "times": "3/5", "rev-vdW-DF2": [-0.45, 1.17, 0.9, 3.0, 4.5], "r²SCAN+rVV10": [-0.36, 1.28, -0.3, 2.0, 3.7], "optB88-vdW": [-0.39, 1.25, 0.0, 2.3, 3.9], "RPBE": [-0.47, 1.2, 0.5, 2.7, 4.3], "bonds_at_the_saddle": "C–C 2.28 Å", "log10_prefactor": 13.3}, {"step": "(Cp)* + H* → CpH*", "times": "8/5", "rev-vdW-DF2": [0.35, 1.22, 0.4, 2.6, 4.1], "r²SCAN+rVV10": [0.45, 1.38, -1.3, 1.2, 3.0], "optB88-vdW": [0.37, 1.24, 0.2, 2.4, 4.0], "RPBE": [0.32, 1.19, 0.7, 2.9, 4.4], "bonds_at_the_saddle": "C–H 1.46 Å", "log10_prefactor": 13.3}, {"step": "CpH* → CpH(g)", "times": "8/5", "rev-vdW-DF2": [1.98, 1.98, -1.5, 2.1, 4.6], "r²SCAN+rVV10": [2.3, 2.3, -4.9, -0.7, 2.2], "optB88-vdW": [1.89, 1.89, -0.5, 2.9, 5.2], "RPBE": [0.78, 0.78, 11.3, 12.7, 13.1], "log10_prefactor": 19.5}, {"step": "2 H* → H2*", "times": "1/5", "rev-vdW-DF2": [1.15, 1.33, -0.4, 2.0, 3.7], "r²SCAN+rVV10": [1.43, 1.52, -2.3, 0.4, 2.3], "optB88-vdW": [1.15, 1.39, -1.0, 1.5, 3.2], "RPBE": [1.08, 1.35, -0.6, 1.8, 3.5], "bonds_at_the_saddle": "H–H 0.88 Å", "log10_prefactor": 13.7}, {"step": "H2* → H2(g)", "times": "1/5", "rev-vdW-DF2": [0.07, 0.07, 10.9, 10.9, 10.8], "r²SCAN+rVV10": [0.06, 0.06, 11.0, 11.0, 10.9], "optB88-vdW": [0.08, 0.08, 10.7, 10.7, 10.7], "RPBE": [-0.02, 0.0, 11.8, 11.6, 11.4], "log10_prefactor": 11.5}, {"step": "Ni* → Ni(s)", "reaction_energy_eV": {"rev-vdW-DF2": 0.51, "r²SCAN+rVV10": 0.51, "optB88-vdW": 0.49, "RPBE": 0.59}}, {"step": "Ni(s) + Si* → NiSi(s)", "reaction_energy_eV": {"rev-vdW-DF2": -0.52, "r²SCAN+rVV10": -0.36, "optB88-vdW": -0.51, "RPBE": -0.45}}]}, {"dose": "Si2H6", "sum": "1/2 Si2H6(g) → 3/2 H2(g) + Si*", "steps": [{"step": "Si2H6(g) → Si2H6*", "times": "1/2", "rev-vdW-DF2": [-0.45, 0.0, 5.0, 5.0, 4.7], "r²SCAN+rVV10": [-0.6, 0.0, 5.0, 5.0, 4.9], "optB88-vdW": [-0.31, 0.0, 4.3, 3.8, 3.6], "RPBE": [0.38, 0.38, -3.0, -2.2, -1.6]}, {"step": "Si2H6* → SiH3SiH2* + H*", "times": "1/2", "note": "Its lowest proposed path had no saddle. Any further barrier is the height of a pose on that path over the lowest one.", "rev-vdW-DF2": [-1.25, 0.0, 13.0, 13.1, 13.1], "r²SCAN+rVV10": [-1.34, 0.0, 13.0, 13.1, 13.1], "optB88-vdW": [-1.45, 0.0, 13.0, 13.1, 13.1], "RPBE": [-1.41, 0.0, 13.0, 13.1, 13.1], "log10_prefactor": 13.1}, {"step": "SiH3SiH2* → SiH2* + SiH3*", "times": "1/2", "rev-vdW-DF2": [-0.59, 0.11, 10.5, 10.7, 10.8], "r²SCAN+rVV10": [-0.69, 0.06, 11.1, 11.2, 11.2], "optB88-vdW": [-0.55, 0.29, 8.6, 9.1, 9.5], "RPBE": [-0.55, 0.3, 8.5, 9.0, 9.4], "bonds_at_the_saddle": "Si–Si 3.02 Å", "log10_prefactor": 11.7}, {"step": "SiH3* → SiH2* + H*", "times": "1/2", "rev-vdW-DF2": [-0.44, 0.41, 8.4, 9.1, 9.5], "r²SCAN+rVV10": [-0.56, 0.31, 9.4, 9.9, 10.3], "optB88-vdW": [-0.39, 0.54, 7.0, 7.9, 8.6], "RPBE": [-0.4, 0.5, 7.4, 8.2, 8.8], "bonds_at_the_saddle": "Si–H 2.18 Å", "log10_prefactor": 12.6}, {"step": "SiH2* → SiH* + H*", "rev-vdW-DF2": [-0.92, 0.3, 9.6, 10.0, 10.4], "r²SCAN+rVV10": [-1.16, 0.25, 10.1, 10.5, 10.8], "optB88-vdW": [-0.81, 0.41, 8.3, 9.0, 9.5], "RPBE": [-0.87, 0.34, 9.1, 9.6, 10.0], "bonds_at_the_saddle": "Si–H 1.81 Å", "log10_prefactor": 12.7}, {"step": "SiH* → Si* + H*", "rev-vdW-DF2": [-0.28, 0.56, 7.5, 8.5, 9.2], "r²SCAN+rVV10": [-0.32, 0.56, 7.5, 8.5, 9.2], "optB88-vdW": [-0.27, 0.62, 6.9, 8.0, 8.8], "RPBE": [-0.26, 0.6, 7.1, 8.2, 8.9], "bonds_at_the_saddle": "Si–H 2.02 Å", "log10_prefactor": 13.5}, {"step": "2 H* → H2*", "times": "3/2", "values": "as above"}, {"step": "H2* → H2(g)", "times": "3/2", "values": "as above"}]}]}, "competing_reactions": {"fastest_steps_of_each_reactant_and_ligand": {"Ni(CH2CHCH2)(Cp)*": [{"step": "Ni(CH2CHCH2)(Cp)* → Ni(CH2CHCH2)* + (Cp)*", "note": "Its top is the highest of several saddles.", "rev-vdW-DF2": [-2.33, 0.38, 9.3, 10.0, 10.4], "r²SCAN+rVV10": [-2.57, 0.4, 9.1, 9.8, 10.3], "optB88-vdW": [-2.19, 0.41, 9.0, 9.7, 10.2], "RPBE": [-1.96, 0.43, 8.7, 9.5, 10.1], "bonds_at_the_saddle": "Ni–C 2.12 Å", "log10_prefactor": 13.3}, {"step": "Ni(CH2CHCH2)(Cp)* → Ni(Cp)* + CH2CHCH2*", "values": "as above"}, {"step": "Ni(CH2CHCH2)(Cp)* → Ni(cyclo[CCHCHCHCH])(CH2CHCH2)* + H*", "note": "Its top is the highest of several saddles.", "rev-vdW-DF2": [-1.34, 3.3, 5.0, 6.2], "r²SCAN+rVV10": [-1.47, 1.18, 2.2, 4.1, 5.4], "optB88-vdW": [-1.35, 1.17, 2.2, 4.1, 5.4], "RPBE": [-1.29, 1.25, 1.3, 3.4, 4.8], "bonds_at_the_saddle": "C–H 1.36 Å", "log10_prefactor": 14.4}, {"step": "Ni(CH2CHCH2)(Cp)* → Ni(CH2CHCH2)Cp(g)", "rev-vdW-DF2": [1.93, 1.93, -1.3, 2.1, 4.5], "r²SCAN+rVV10": [2.15, 2.15, -3.7, 0.1, 2.8], "optB88-vdW": [2.04, 2.04, -2.5, 1.1, 3.6], "RPBE": [0.57, 0.57, 13.0, 13.1, 13.1], "log10_prefactor": 19.0}], "Si2H6*": [{"step": "Si2H6* → SiH3SiH2* + H*", "values": "as above"}, {"step": "Si2H6* → Si2H6(g)", "rev-vdW-DF2": [0.45, 0.45, 12.2, 12.9, 13.1], "r²SCAN+rVV10": [0.6, 0.6, 10.6, 11.6, 12.3], "optB88-vdW": [0.31, 0.31, 13.0, 13.1, 13.1], "RPBE": [-0.38, 0.0, 13.0, 13.1, 13.1], "log10_prefactor": 16.9}, {"step": "Si2H6* → 2 SiH3*", "rev-vdW-DF2": [-1.41, 0.53, 7.5, 8.5, 9.1], "r²SCAN+rVV10": [-1.47, 0.53, 7.6, 8.5, 9.1], "optB88-vdW": [-1.6, 0.59, 6.9, 8.0, 8.7], "RPBE": [-1.56, 0.62, 6.6, 7.7, 8.4], "bonds_at_the_saddle": "Si–Si 2.72 Å", "log10_prefactor": 13.1}], "CH2CHCH2*": [{"step": "CH2CHCH2* → CH2CHCH* + H*", "values": "as above"}], "(Cp)*": [{"step": "(Cp)* → cyclo[CCHCHCHCH]* + H*", "rev-vdW-DF2": [0.35, 1.64, -2.6, 0.2, 2.2], "r²SCAN+rVV10": [0.31, 1.68, -3.1, -0.1, 1.9], "optB88-vdW": [0.28, 1.65, -2.8, 0.1, 2.1], "RPBE": [0.14, 1.78, -4.1, -1.0, 1.1], "bonds_at_the_saddle": "C–H 1.87 Å", "log10_prefactor": 14.6}, {"step": "(Cp)* → CHCHCHCHCH*", "rev-vdW-DF2": [0.45, 1.62, -3.4, -0.5, 1.6], "r²SCAN+rVV10": [0.36, 1.63, -3.6, -0.6, 1.5], "optB88-vdW": [0.39, 1.65, -3.7, -0.7, 1.4], "RPBE": [0.47, 1.68, -4.0, -1.0, 1.1], "bonds_at_the_saddle": "C–C 2.28 Å", "log10_prefactor": 13.8}]}, "the_precursor_alone": {"about": "One dose and purge of the precursor on the clean face at 400 °C, in rev-vdW-DF2's simulation.", "gases_given_off_less_taken_up_per_nm2": {"H2(g)": 6.4, "Ni(CH2CHCH2)Cp(g)": -5.2, "CpH(g)": 3.0, "C2H2(g)": 0.67, "CH3CHCH2(g)": 0.0056}, "left_on_each_nm2": {"Ni*": 2.6, "cyclo[CCCHCHCH]*": 2.6, "cyclo[CH(Si)CHCHCHCH]*": 2.5}, "one_of_its_routes": "Ni(CH2CHCH2)Cp(g) → Ni* + 8/5 CpH(g) + 1/5 H2(g)", "steps": [{"step": "Ni(CH2CHCH2)Cp(g) → Ni(CH2CHCH2)(Cp)*", "values": "as above"}, {"step": "Ni(CH2CHCH2)(Cp)* → Ni(CH2CHCH2)* + (Cp)*", "values": "as above"}, {"step": "Ni(CH2CHCH2)* → Ni* + CH2CHCH2*", "rev-vdW-DF2": [-0.61, 0.9, 2.8, 4.4, 5.6], "r²SCAN+rVV10": [-0.73, 0.92, 2.5, 4.3, 5.5], "optB88-vdW": [-0.56, 0.96, 2.1, 3.9, 5.2], "RPBE": [-0.5, 1.05, 1.2, 3.1, 4.5], "bonds_at_the_saddle": "Ni–C 3.09 Å", "log10_prefactor": 12.3}, {"step": "CH2CHCH2* → CH2CHCH* + H*", "values": "as above"}, {"step": "CH2CHCH* → CHCHCH* + H*", "values": "as above"}, {"step": "CHCHCH* → C2H2* + CH*", "times": "2/5", "values": "as above"}, {"step": "2 CH* → C2H2*", "times": "1/5", "values": "as above"}, {"step": "CHCHCH* + C2H2* → CHCHCHCHCH*", "times": "3/5", "values": "as above"}, {"step": "CHCHCHCHCH* → (Cp)*", "times": "3/5", "values": "as above"}, {"step": "(Cp)* + H* → CpH*", "times": "8/5", "values": "as above"}, {"step": "CpH* → CpH(g)", "times": "8/5", "values": "as above"}, {"step": "2 H* → H2*", "times": "1/5", "values": "as above"}, {"step": "H2* → H2(g)", "times": "1/5", "values": "as above"}]}, "by_thermodynamics": {"about": "Each reactant's most favourable overall reaction by itself or with the film, whatever its rate, among the calculated solids and this network's gases, by rev-vdW-DF2's free energy at 300 °C.", "Ni(CH2CHCH2)Cp": {"reaction": "17 NiSi(s) + Ni(CH2CHCH2)Cp(g) → 9 Ni2Si(s) + 8 SiC(s) + 5 H2(g)", "electronic energy, and free energy at 200, 300 and 400 °C with each gas at 1 bar, in eV": {"rev-vdW-DF2": [-3.74, -6.49, -6.87, -7.23], "r²SCAN+rVV10": [-4.73, -7.48, -7.86, -8.22], "optB88-vdW": [-4.34, -7.09, -7.47, -7.83], "RPBE": [-1.29, -4.03, -4.41, -4.77]}, "agreement": "The functionals agree on the sign at 300 °C, where they differ by up to 3.45 eV, or 52% of its mean size."}, "Si2H6": {"reaction": "2 NiSi(s) + Si2H6(g) → 2 NiSi2(s) + 3 H2(g)", "electronic energy, and free energy at 200, 300 and 400 °C with each gas at 1 bar, in eV": {"rev-vdW-DF2": [-0.56, -1.57, -1.75, -1.94], "r²SCAN+rVV10": [-0.69, -1.7, -1.88, -2.07], "optB88-vdW": [-0.3, -1.3, -1.49, -1.68], "RPBE": [-0.16, -1.17, -1.35, -1.54]}, "agreement": "The functionals agree on the sign at 300 °C, where they differ by up to 0.53 eV, or 33% of its mean size."}}, "decomposition_in_the_gas": {"method": "Single points in Gaussian bases in our DFT code, on PBE0-D3(BJ) structures, for the single steps that a search with the learned potential OrbMol-v2 found likeliest. Saddles have transition-state theory's rates, and bonds that break without one a ceiling, from rejoining at every collision. The rates are for 10 Pa of the vapour in 100 Pa of N2, and are forward ones alone, so less is lost where the products rejoin. Surfaces, chains and routes of several steps aren't counted, and can be far faster. Against 5 measured rates of silanes' and aluminium alkyls' eliminations at high pressure, the rates were off by a mean factor of 18.1 in ωB97M-V, 19.8 in PBE0-D3(BJ) and 86.0 in r²SCAN-D4. As free-energy barriers, in ωB97M-V, 8 differences between them of over 0.2 eV (0.68 on average) were 29% off, and 100% had the right sign. So ωB97M-V missed our pass mark (tenfold, with differences under 50% off and 85% right in sign). No transition metal's rate was checked, nor the slowing at low pressure. These rates aren't in the simulation.", "Ni(CH2CHCH2)Cp": {"fastest_at_400_°C": "Ni(CH2CHCH2)Cp → NiHCp + CH2CCH2", "doubts": ["Some of these results are doubtful; see the notes after them."], "log10 of a ceiling on the calculated channels' forward rate per second at 200, 300 and 400 °C": {"ωB97M-V": [-7.3, -2.6, 0.7], "PBE0-D3(BJ)": [-8.6, -3.6, -0.2], "r²SCAN-D4": [-12.4, -6.8, -2.9], "ωB97M(2)": [-23.1, -15.6, -10.4], "CCSD(T)": [-15.0, -8.9, -4.7]}, "notes_on_the_results": {"doubts": ["The fastest channel, Ni(CH2CHCH2)Cp → NiHCp + CH2CCH2, needs a change of spin, so its real rate may be lower by many powers of ten.", "ωB97M-V's energy of Ni(CH2CHCH2)Cp → NiHCp + CH2CCH2 is 70 kJ/mol below CCSD(T)'s 337 (both electronic), so the main value is unsure.", "The energy of Ni(CH2CHCH2)Cp → NiHCp + CH2CCH2 by ωB97M(2) lies 97 kJ/mol outside the other functionals' 267 to 313 (all electronic). Either side may be wrong."]}}, "Si2H6": {"fastest_at_400_°C": "Si2H6 → SiH4 + SiH2", "doubts": ["Some of these results are doubtful; see the notes after them."], "log10 of the calculated channels' forward rate per second at 200, 300 and 400 °C": {"ωB97M-V": [-7.6, -3.8, -1.2], "PBE0-D3(BJ)": [-9.8, -5.4, -2.5], "r²SCAN-D4": [-9.9, -5.5, -2.6], "ωB97M(2)": [-8.0, -4.1, -1.5], "CCSD(T)": [-8.0, -4.1, -1.5]}, "notes_on_the_results": {"doubts": ["This molecule is one of the check's. At 327 °C and high pressure, ωB97M-V's rate for single molecules is 25 times too fast."]}}}}, "simulated_growth": {"about": "Simulated every 25 °C. Growth is the metal's atoms a nm² in the last cycle, and counts from 0.15. It's unlimited, as in chemical vapour deposition, if it's over 30 or if a dose of the precursor by itself still deposits over a quarter as much after 200 to 1,900 s of it, on the shared steps, which lack any traps or routes that this cycle's add. That deposit may then still be changing, by tenfold or more. What one reactant deposits otherwise is named at about that share, and etching is a net loss of the metal. Such rates assume an endless supply of gas. Self-limited growth needn't be saturated, since the cycle may clear the residues that stop a reactant by itself. A window is where growth is self-limited, the metal's share of the deposit is within 9 at.% of the film's, the precursor doesn't go on depositing with its residues, and no foreign solid is named. One is named only if it's favoured at the end of every dose (in unlimited growth, of the precursor's), among the elements and the incomplete set of compounds, nearly all binary, that were calculated. The face also has to hold over one atom a nm² of each of its foreign elements, even if only in whole ligands, so a solid may be favoured within a window too. Of several, the one that gains most for each of its atoms is named, though another may be more stable. All four functionals put every checked deposition from a halide, a carbonyl or RuO4 too far uphill, by about half of its enthalpy's mean size, so a lack of growth, or etching, may be false even where they agree.", "doubt": "The precursor's carbon has no sink in the model's main runs, so any that stays shuts the face, and limits the growth by assumption. A lack of deposition by the precursor alone, or a window's upper end, is therefore no sign that it's stable. In the other limit, if its carbon can also become graphite with no barrier, which may be too easy, the precursor alone still stops up to 650 °C in rev-vdW-DF2. Other residues, or fragments that don't reach bare C, can still shut the face, so that is no sign of stability either.", "rev-vdW-DF2": {"outcomes": {"50 °C": "no growth of NiSi", "75 °C": "no growth of NiSi, with solid SiC favoured", "100 to 375 °C": "no growth of NiSi, with solid C favoured", "400 to 650 °C": "no growth of NiSi, with solid SiC favoured"}, "°C": [100, 150, 200, 250, 300, 350, 400], "Ni in a cycle": [0, 0, 0.011, 0.073, 0.0073, 0.0099, 0], "Si in a cycle": [0, 0, 0.022, 0.15, 0.015, 0.02, 0], "Ni from the precursor alone, with no sink for its carbon": [0.0077, 0, 0, 0.022, 0.0076, 0, 0], "Ni from the precursor alone, if its residues can form solids, and its carbon graphite, with no barrier": [0.0077, 0, 0, 0.023, 0.0079, 0.0091, 0], "still_changing_in_the_last_cycle": "75, 250 and 400 °C", "earlier_cycles_that_did_grow_where_the_last_doesn't,_if_ten_or_more": {"125 °C": 10, "275 °C": 27}, "C left in broken ligands by its first dose": [13, 19, 21, 22, 19, 19, 26], "at_400_°C_where_the_cycles_give_no_growth": {"left_on_each_nm2": {"Si*": 13, "cyclo[CCCHCHCH]*": 3.9}, "most_limiting_step": "The face is still slowly filling with C, of which the doses remove less than they bring."}}, "r²SCAN+rVV10": {"outcomes": {"50 to 75 °C": "no growth of NiSi", "100 °C": "no growth of NiSi, with solid SiC favoured", "125 °C": "no growth of NiSi, with solid C favoured", "150 to 175 °C": "no growth of NiSi, with solid SiC favoured", "200 °C": "no growth of NiSi, with solid C favoured", "225 to 250 °C": "no growth of NiSi, with solid SiC favoured", "275 to 375 °C": "no growth of NiSi, with solid C favoured", "400 to 650 °C": "no growth of NiSi, with solid SiC favoured"}, "°C": [100, 150, 200, 250, 300, 350, 400], "Ni in a cycle": [0.0058, 0, 0.012, 0.083, 0.02, 0, 0], "Si in a cycle": [0, 0, 0.024, 0.17, 0.039, 0, 0], "Ni from the precursor alone, with no sink for its carbon": [0, 0, 0, 0.029, 0, 0, 0], "Ni from the precursor alone, if its residues can form solids, and its carbon graphite, with no barrier": [0, 0, 0, 0.029, 0, 0, 0], "still_changing_in_the_last_cycle": "75 to 100 and 250 °C", "earlier_cycles_that_did_grow_where_the_last_doesn't,_if_ten_or_more": {"275 °C": 23}, "C left in broken ligands by its first dose": [13, 13, 20, 21, 19, 22, 27], "at_400_°C_where_the_cycles_give_no_growth": {"left_on_each_nm2": {"Si*": 13, "cyclo[CCCHCHCH]*": 3.9}, "most_limiting_step": "The face is still slowly filling with C, of which the doses remove less than they bring."}}, "optB88-vdW": {"outcomes": {"50 to 75 °C": "no growth of NiSi", "100 to 250 °C": "no growth of NiSi, with solid C favoured", "275 °C": "no growth of NiSi, with solid SiC favoured", "300 to 350 °C": "no growth of NiSi, with solid C favoured", "375 to 650 °C": "no growth of NiSi, with solid SiC favoured"}, "°C": [100, 150, 200, 250, 300, 350, 400], "Ni in a cycle": [0, 0, 0.0096, 0.066, 0.021, 0, 0], "Si in a cycle": [0, 0, 0.019, 0.13, 0.042, 0, 0], "Ni from the precursor alone, with no sink for its carbon": [0, 0, 0, 0.0076, 0.01, 0, 0], "Ni from the precursor alone, if its residues can form solids, and its carbon graphite, with no barrier": [0, 0, 0, 0.0074, 0, 0, 0], "still_changing_in_the_last_cycle": "75 to 100, 275 and 350 °C", "earlier_cycles_that_did_grow_where_the_last_doesn't,_if_ten_or_more": {"275 °C": 35, "300 °C": 20}, "C left in broken ligands by its first dose": [13, 16, 21, 21, 20, 18, 25], "at_400_°C_where_the_cycles_give_no_growth": {"left_on_each_nm2": {"Si*": 13, "cyclo[CCCHCHCH]*": 3.9}, "most_limiting_step": "The face is still slowly filling with C, of which the doses remove less than they bring."}}, "RPBE": {"outcomes": {"50 to 100 °C": "no growth of NiSi", "125 to 650 °C": "no growth of NiSi, with solid C favoured"}, "°C": [100, 150, 200, 250, 300, 350, 400], "Ni in a cycle": [0, 0, 0.036, 0, 0.069, 0, 0], "Si in a cycle": [0, 0.011, 0.042, 0.055, 0.15, 0, 0], "Ni from the precursor alone, with no sink for its carbon": [0, 0.023, 0, 0, 0.018, 0, 0], "Ni from the precursor alone, if its residues can form solids, and its carbon graphite, with no barrier": [0, 0.023, 0, 0, 0.023, 0.0068, 0], "still_changing_in_the_last_cycle": "325 to 350 and 650 °C", "earlier_cycles_that_did_grow_where_the_last_doesn't,_if_ten_or_more": {"275 °C": 19, "300 °C": 16, "325 °C": 50, "350 °C": 29, "375 °C": 16, "400 °C": 11}, "C left in broken ligands by its first dose": [0.0097, 0.8, 2.6, 3.2, 4.0, 3.7, 1.9], "at_400_°C_where_the_cycles_give_no_growth": {"left_on_each_nm2": {"Si*": 13, "cyclo[CCCHCHCH]*": 2.6}, "most_limiting_step": "The face is still slowly filling with C, of which the doses remove less than they bring."}}, "rev-vdW-DF2, if every adsorbate crowds every other": {"50 to 75 °C": "no growth of NiSi", "100 °C": "no growth of NiSi, with solid SiC favoured", "125 to 150 °C": "no growth of NiSi, with solid C favoured", "175 °C": "no growth of NiSi, with solid SiC favoured", "200 to 250 °C": "no growth of NiSi, with solid C favoured", "275 °C": "self-limited growth, with solid C favoured", "300 to 325 °C": "no growth of NiSi", "350 to 650 °C": "no growth of NiSi, with solid C favoured"}}, "one_simulated_cycle": {"about": "Cycle 100 of rev-vdW-DF2's simulation at 400 °C, on each nm². Only the largest amounts are given.", "doses": [{"dose": "Ni(CH2CHCH2)Cp", "gases_given_off_less_taken_up": {}, "left_after_its_purge": {"Si*": 13, "cyclo[CCCHCHCH]*": 3.9}, "change_in_solids": {}}, {"dose": "Si2H6", "gases_given_off_less_taken_up": {}, "left_after_its_purge": {"Si*": 13, "cyclo[CCCHCHCH]*": 3.9}, "change_in_solids": {}}]}, "simulated_window_up_to_400_°C": {"rev-vdW-DF2": "none", "r²SCAN+rVV10": "none", "optB88-vdW": "none", "RPBE": "none", "agreement": "No functional has one.", "rev-vdW-DF2, if every adsorbate crowds every other": "none"}}